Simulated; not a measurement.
{"formula": "Ba3In2TeO9", "space_group": "Immm", "property": "relaxed structure and formation energy", "method": {"name": "r²SCAN", "program": "dft", "known_error": "On oxides and halides in our tests, it missed measured formation enthalpies by 0.07 eV per atom and volumes by 1% on average. Its competing phases and elements may have used any of our builds. Put on one zero, their energies agreed within 0.13 meV per atom in nine of ten, but about one magnetic run in fifty ended in another state."}, "notes": ["A learned potential took the relaxation's first steps, and DFT finished it. No distortion of lower symmetry was looked for, except any that an order of spins or orbitals brings, so the crystal may be unstable against one.", "The values with spin–orbit coupling rest on a further run, with no atom moved. All the others leave it out.", "The hull is built from a list of measured and predicted phases of these elements, in the same method. Most of those were relaxed by a learned potential and then loosely by DFT, which in a few left the potential's cell as it was.", "A label such as Ba1 counts that element's sites, in the structure's order.", "The formation energy is relative to bcc Ba, tetragonal In, trigonal Te and O₂ molecules.", "Our list of phases has no other structure of this formula, so none was compared.", "The gap of an oxide of Zn, Cd, In or tetravalent Sn in r²SCAN is often half the real one."], "structure": {"cell": {"a": 5.899, "b": 8.343, "c": 17.714}, "sites": [["Ba", "4g", 0, 0.2367, 0], ["Ba", "8l", 0, 0.2575, 0.3388], ["In", "2b", 0, 0.5, 0.5], ["In", "2c", 0.5, 0.5, 0], ["In", "4i", 0, 0, 0.1688], ["Te", "4j", 0.5, 0, 0.3321], ["O", "4h", 0, 0.2411, 0.5], ["O", "8l", 0, 0.2684, 0.1704], ["O", "8m", 0.2494, 0, 0.0868], ["O", "8m", 0.2647, 0, 0.2551], ["O", "8m", 0.2694, 0, 0.4091]], "relaxed_in": "r²SCAN", "before_relaxation": {"source": "a guess, made by putting other elements into another crystal's structure, and relaxing or resizing it with learned potentials", "space_group": "Immm", "cell": {"a": 5.9, "b": 8.344, "c": 17.721}, "sites": [["Ba", "4g", 0, 0.2366, 0], ["Ba", "8l", 0, 0.2574, 0.3386], ["In", "2b", 0, 0.5, 0.5], ["In", "2c", 0.5, 0.5, 0], ["In", "4i", 0, 0, 0.1683], ["Te", "4j", 0.5, 0, 0.332], ["O", "4h", 0, 0.2412, 0.5], ["O", "8l", 0, 0.2676, 0.1708], ["O", "8m", 0.2493, 0, 0.0866], ["O", "8m", 0.264, 0, 0.2548], ["O", "8m", 0.2687, 0, 0.4093]]}}, "values": {"formation_energy_eV_per_atom": -2.285, "energy_above_hull_meV_per_atom": 0, "cohesive_energy_eV_per_atom": 4.87, "band_gap_eV": 1.12, "gap_is_direct": true, "least_direct_gap_eV": 1.12, "density_g_per_cm3": 6.96, "volume_Å3_per_atom": 14.53, "magnetic_order": "none", "formation_energy_with_spin_orbit_eV_per_atom": -2.279, "band_gap_with_spin_orbit_eV": 1.12, "least_direct_gap_with_spin_orbit_eV": 1.12, "dimensions_of_bonding": 3, "is_polar": false, "nearest_neighbours_Å": {"Te–O": 1.93, "In–O": 2.01, "Ba–O": 2.83}, "neighbours": {"Ba1": "12 O at 2.90 to 3.04 Å [BaO₁₂ cuboctahedron]", "Ba2": "12 O at 2.83 to 3.04 Å [BaO₁₂ cuboctahedron]", "In1 and In3": "6 O at 2.07 to 2.24 Å [InO₆ octahedron]", "In2": "6 O (2 at 2.01 and 4 at 2.26 Å, the nearest two 180° apart)", "Te": "6 O (4 at 1.93 and 2 at 1.95 Å) [TeO₆ octahedron]", "O1 and O3": "2 In at 2.01 to 2.16 Å (178 to 180° apart) and 4 Ba at 2.83 to 2.96 Å", "O2, O4 and O5": "1 Te at 1.93 to 1.95 Å, 1 In at 2.19 to 2.26 Å (Te–O–In 178 to 180°) and 4 Ba at 2.95 to 3.04 Å"}, "shortest_distances_of_other_pairs_Å": {"Ba–In": 3.5, "Ba–Ba": 3.95}, "lowest_mixture_of_other_formulas": [{"formula": "Ba3TeO6", "space_group": "P-1", "share_of_atoms": 0.667, "formation_energy_eV_per_atom": -2.497, "structure_is_by_analogy": true}, {"formula": "In2O3", "space_group": "Ia-3", "share_of_atoms": 0.333, "formation_energy_eV_per_atom": -1.851, "structure_is_from": "the Materials Project"}], "energy_above_that_mixture_meV_per_atom": -3}, "notes_on_the_results": {"notes": ["Through its 12 O, Ba1 shares faces with 6 Ba, 6 In and 2 Te, and corners with 12 Ba. Through its 12 O, Ba2 shares faces with 6 Ba, 5 In and 3 Te, and corners with 12 Ba. Through its 6 O, In1 shares faces with 8 Ba, and corners with 6 In (In–O–In 178 to 180°). Through their 6 O, In2 and In3 each share faces with 8 Ba, and corners with 2 In (In–O–In 178 to 180°) and 4 Te. Through its 6 O, Te shares faces with 8 Ba, and corners with 6 In.", "The relaxed crystal is itself among the listed phases, one built by analogy with a form of Ba₃In₂WO₉.", "No moments survive from a start with parallel spins.", "The band gap is direct, at Γ."]}, "run_times": {"relaxation_and_ground_state": ["The learned potential PET-MAD, first guess at the structure, which DFT may not use (30 atoms): 16 s on 4 vCPUs (AMD EPYC).", "r²SCAN single point, 2 runs (30 atoms): 13 s (16 k-points) and 26 s (24 k-points, spin-polarised) on 4 vCPUs (AMD EPYC).", "r²SCAN single point (30 atoms, 120 k-points): 12 s on 16 vCPUs (AMD EPYC).", "r²SCAN relaxation (30 atoms, 24 k-points, 6 steps): 13 s on 16 vCPUs (AMD EPYC).", "r²SCAN single point with band energies (30 atoms, 24 k-points, bands at 63 k-points): 17 s on 16 vCPUs (AMD EPYC).", "r²SCAN single point with band energies (30 atoms, 24 k-points, bands at 5 k-points): 17 s on 4 vCPUs (AMD EPYC).", "r²SCAN+SOC single point with band energies (30 atoms, 16 k-points, bands at 9 k-points): 21 s on 16 vCPUs (AMD EPYC).", "Together these used 22 vCPU-minutes."]}}